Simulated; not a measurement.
{"formula": "Hf2TiRh3", "space_group": "P-3m1", "property": "electric field gradients and quadrupole couplings", "method": {"name": "r²SCAN", "program": "dft", "known_error": "In our tests on 74 crystals, 83 quadrupole couplings of various elements lay typically 10% from the measured ones, and within 25% four times in five, though small ones can be far off."}, "notes": ["The gradients are for atoms at rest. Vzz is the tensor's principal value of largest size. A coupling is the size of eQVzz/h, for the isotope's tabulated quadrupole moment Q (Stone, IAEA, INDC(NDS)-0833, 2021). A site's number counts its element's sites in the structure's order.", "Spin–orbit coupling is left out, which can move the gradients at and beside Hf. In our tests it moved some heavy elements' by next to nothing, and Bi's in Bi₂Se₃ by over half."], "caution": "Some of these results are doubtful; see the notes after them.", "values": {"sites": {"Hf": {"Vzz_1e21_V_per_m2": 0.43, "asymmetry": 0.0, "isotope": "177Hf", "quadrupole_coupling_size_MHz": 35.4, "highest_NQR_line_MHz": 7.58}, "Ti": {"Vzz_1e21_V_per_m2": -0.03}, "Rh1": {"Vzz_1e21_V_per_m2": -2.62, "asymmetry": 0.0}, "Rh2": {"Vzz_1e21_V_per_m2": 1.2, "asymmetry": 0.0}}}, "structure": {"cell": {"a": 4.528, "c": 5.557}, "sites": [["Hf", "2d", "1/3", "2/3", 0.3257], ["Ti", "1a", 0, 0, 0], ["Rh", "1b", 0, 0, 0.5], ["Rh", "2d", "1/3", "2/3", 0.8357]], "relaxed_in": "r²SCAN", "starting_structure": "a calculated one from the Alexandria database"}, "ground_state": {"method": "r²SCAN", "program": "dft", "energy_above_hull_meV_per_atom": 92, "magnetic_order": "none"}, "notes_on_the_results": {"notes": ["At Hf, Rh1 and Rh2, a coarser mesh of k-points may change the gradient by up to a quarter, or by 0.04 × 10²¹ V/m² where it is small.", "At Ti the asymmetry comes out as 0.00, with Vzz along c (towards a neighbouring Rh), and 49Ti's coupling and highest NQR line as 0.194 and 0.041 MHz. Only Vzz is given as a value, and it shows only that the gradient is near zero, since in a metal so small a one may be mostly the k-mesh's noise.", "The remaining notes are on the crystal's structure and ground state.", "The crystal lies 92 meV per atom above another structure of this formula, one built by analogy with a form of Zr₂TiRh₃, in space group Immm."]}, "run_times": {"this_property": ["r²SCAN single point with electric field gradients (6 atoms, 3,888 k-points): 71 s on 16 vCPUs (Intel Xeon).", "r²SCAN single point with electric field gradients (6 atoms, 2,304 k-points): 60 s on 4 vCPUs (Intel Xeon).", "Together these used 23 vCPU-minutes."]}}